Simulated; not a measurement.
{"formula": "Ba5Sb4", "space_group": "Cmce", "property": "point defect", "of": {"defect": "N on Sb's site", "site": ["Sb", "8f", 0, 0.1129, 0.6127]}, "method": {"name": "r²SCAN+rVV10 supercell at one k-point, searched from several starting structures in PBEsol, corrected for its size, and set against HSE06's band edges", "program": "VASP 6.6.1, with our DFT code for the band edges and the permittivity, and pydefect 0.10.1 for the correction"}, "notes": ["Charges from +2 to −2 were calculated, in a supercell of 54 atoms whose images lie 12.8 Å apart. There, at one mean-value k-point, away from Γ, VASP relaxed 16 defect structures with PBEsol, and then, with r²SCAN+rVV10, the best at each charge that the defect held. A relaxation stops, often at its first step in the second functional, once it is predicted to gain under 4 meV more in the first or 8 meV in the second, and that gain is counted. One that runs out of steps may have up to 50 meV left. The size correction (after Kumagai and Oba) uses a static permittivity of 18 to 20 by axis. Of two sites it is on the one that is lowest at a charge of 0, by 0.30 eV in PBEsol. Its other charges were started only there, and on another site its levels may differ.", "N₂ is taken as no richer than at 1000 K and 1 bar, and all else is at 0 K.", "An electron that might trap itself beside it wasn't sought. Only the nearest neighbours are listed, so longer bonds may be left out."], "caution": "Some of these results are doubtful; see the notes after them.", "values": {"host_band_gap_eV": 0.73, "stable_charges": [0], "further_charges_may_be_stable": true, "transition_levels": [], "formation_energy_with_fermi_level_at_valence_band_top_eV": {"0": 2.4}, "formation_energy_with_fermi_level_in_mid_gap_eV": 2.4, "growth_for_these_energies": {"favours_the_defect": "most", "chemical_potentials_from_elements_at_0_K_eV": {"N": -1.03, "Sb": -1.52}, "in_equilibrium_with": ["N₂ gas at 1000 K and 1 bar", "solid Ba₃Sb₂ from our own calculations"]}}, "structure": {"cell": {"a": 17.788, "b": 9.055, "c": 9.102}, "sites": [["Ba", "4a", 0, 0, 0], ["Ba", "16g", 0.1462, 0.1697, 0.3342], ["Sb", "8d", 0.1987, 0, 0], ["Sb", "8f", 0, 0.1129, 0.6127]], "relaxed_in": "r²SCAN+rVV10", "starting_structure": "a measured one from the Crystallography Open Database"}, "ground_state": {"method": "r²SCAN+rVV10", "program": "our DFT code", "energy_above_hull_meV_per_atom": 0, "magnetic_order": "none"}, "notes_on_the_results": {"notes": ["Aligned by the mean electrostatic potential, HSE06's valence-band top lies 0.17 eV below r²SCAN+rVV10's, and its conduction-band bottom 0.14 eV above r²SCAN+rVV10's, whose gap is 0.42 eV with the supercell's settings. These values leave out spin–orbit coupling, which narrows the ground state's gap by 0.02 eV. Unless it is said below, a deep level stays put while those edges move, so its depth changes by that edge's shift.", "At a charge of 0, it has 1 Sb at 2.14 Å, where Sb had 1 Sb at 2.90 Å, and lies 1.8 Å off the site. At a charge of −2, it has 4 Ba at 2.63 Å, where Sb had 1 Sb at 2.90 Å (of which 1 Sb is now 4.51 Å away), and lies 1.6 Å off the site.", "These further numbers aren't settled. A state at a charge of −1 isn't counted, since a carrier might trap itself more deeply. If it is counted, then by r²SCAN+rVV10's own states, at 0, −1 and −2, the metastable (−1/−2) lies 0.33 eV below the conduction-band bottom.", "At a charge of −2, but for the move of the conduction-band bottom to HSE06's, electrons are bound hardly more deeply than in the perfect crystal, if at all, and may lie on the host. So that charge isn't counted. Whether a charge more negative than 0 is stable isn't known, since that turns on an energy that this method can't give.", "These numbers aren't settled, and are only for information. With the Fermi level at the valence-band top, the formation energy came out at 3.28 eV at a charge of −2. Counted from the valence-band top, the runs put the level (0/−2) at 0.44 eV.", "The remaining notes are on the crystal's structure and ground state.", "In r²SCAN+rVV10, a gap as narrow as this crystal's is often half the real one, or less."], "on_the_method": {"known_error": "This sort of defect wasn't checked systematically, but donors' levels deeper than 0.1 eV were 0.4 eV from measured ones on average, and anion vacancies' 0.6 eV; formation energies were 0.5 eV off for Schottky and Frenkel pairs, nearly all in halides, and a like calculation of neutral oxygen vacancies was 0.8 eV off."}}, "run_times": {"this_property": ["Our DFT code, r²SCAN single point, 2 runs (18 atoms): 23 s (3×3×3 k-mesh) and 34 s (72 k-points) on 4 vCPUs (Intel Xeon).", "Our DFT code, r²SCAN single point with band energies, 2 runs (18 atoms, 36 k-points): 17 s (bands at 52 k-points) and 17 s (bands at 46 k-points) on 16 vCPUs (AMD EPYC).", "Our DFT code, r²SCAN single point with band energies, 2 runs (18 atoms, 36 k-points): 26 s (bands at 7 k-points) and 2.1 min (bands at 33 k-points) on 4 vCPUs (Intel Xeon).", "Our DFT code, HSE06 single point with band energies (18 atoms, 3×3×3 k-mesh, bands at 5 k-points): 6.2 min on 32 vCPUs (AMD EPYC).", "Our DFT code, r²SCAN single point with band energies (18 atoms, 36 k-points, bands at 4 k-points): 33 s on 4 vCPUs (AMD EPYC).", "Our DFT code, r²SCAN DFPT Γ-point phonons, permittivity and Born charges with their ground state (18 atoms, 36 k-points, further k-points of its own for the field's response): 2.6 min on 16 vCPUs (AMD EPYC).", "pydefect, finite-size charge corrections, 15 runs: 2 to 3 s each on 4 vCPUs (AMD EPYC), summing to 32 s.", "Its runs, timed or not, include those on the perfect crystal, and any on an element, but not those behind its hull of competing phases."]}}